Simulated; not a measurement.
{"formula": "FePd9Sn2", "space_group": "P4/mmm", "property": "magnetic ground state among collinear orders", "method": {"name": "r²SCAN", "program": "dft", "known_error": "On metals of V to Ni other than oxides and halides in our tests, it told rightly whether a magnet has a net moment or is an antiferromagnet in 82 of 96, made strong magnets' net moments 14% too large on average, and gave moments to 13 of 22 that have no magnetic order. Its competing phases and elements may have used any of our builds. Put on one zero, their energies agreed within 0.13 meV per atom in nine of ten, but about one magnetic run in fifty ended in another state."}, "notes": ["The moments are spins alone, and a site's is that within a sphere whose radius is about 0.4 of its atom's shortest bond.", "A label such as Pd1 counts that element's sites, in the structure's order.", "The values with spin–orbit coupling rest on a further run, with no atom moved and the spins started along c. All the others leave it out.", "Moments that are too large can reverse the polarisation's sign, as they do in iron.", "r²SCAN puts the magnetic metals Cr, Fe and Co too low in energy beside many of their compounds, so one that has been made can seem unstable, most of all where that element is among its competing phases.", "In our tests r²SCAN made most magnetic metals' net moments too large, a few by over half. A weak moment can be several times too large, and even a large one may not be real."], "caution": "Some of these results are doubtful; see the notes after them.", "structure": {"cell": {"a": 3.969, "c": 11.799}, "sites": [["Fe", "1a", 0, 0, 0], ["Pd", "1c", 0.5, 0.5, 0], ["Pd", "2e", 0, 0.5, 0.5], ["Pd", "2h", 0.5, 0.5, 0.3299], ["Pd", "4i", 0, 0.5, 0.1575], ["Sn", "2g", 0, 0, 0.3281]], "relaxed_in": "r²SCAN", "starting_structure": "a calculated one from the Alexandria database"}, "values": {"magnetic_order": "ferromagnetic", "kind_of_order_is_decided_in_this_method": true, "net_moment_μB_per_formula_unit": 4.72, "magnetisation_T": 0.3, "site_moments_μB": {"Fe": 3.63, "Pd1": 0.28, "Pd2": 0.03, "Pd3": 0.06, "Pd4": 0.19}, "spin_polarisation_at_fermi_level_percent": -27, "with_spin_orbit": {"sizes_of_spin_moments_μB": {"Fe": 3.63, "Pd": {"from": 0.03, "to": 0.27}}, "net_spin_moment_μB_per_formula_unit": 4.72}, "without_it_on_the_same_k_points": {"sizes_of_spin_moments_μB": {"Fe": 3.63, "Pd": {"from": 0.03, "to": 0.27}}, "net_spin_moment_μB_per_formula_unit": 4.75}, "list_of_orders": [{"order": "parallel spins", "energy_meV_per_magnetic_atom": 0}, {"order": "spins opposed in none of the Fe–Fe pairs at 3.97 Å and all at 11.80 Å", "energy_meV_per_magnetic_atom": 2.0}, {"order": "spins opposed in half of the Fe–Fe pairs at 3.97 Å and none at 11.80 Å", "energy_meV_per_magnetic_atom": 14.1}, {"order": "spins opposed in half of the Fe–Fe pairs at 3.97 Å and all at 11.80 Å", "energy_meV_per_magnetic_atom": 16.0}, {"order": "spins opposed in all of the Fe–Fe pairs at 3.97 Å and none at 11.80 Å", "energy_meV_per_magnetic_atom": 44}]}, "ground_state": {"method": "r²SCAN", "program": "dft", "energy_above_hull_meV_per_atom": 17}, "notes_on_the_results": {"notes": ["By their coarse meshes of k-points, the list's energies can be several meV off.", "The polarisation is averaged over about 0.1 eV, and is negative since it favours the minority spin.", "This is the lowest state found from eight collinear starts. The list's distances and energies, per Fe, are from rougher runs with fewer k-points, on the structure relaxed from parallel spins. With the full k-points, and relaxed only where that promised a gain, the best other state lies 4.8 meV per Fe higher. The list leaves out further states, from +30 up."]}}